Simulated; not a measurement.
{"fragment": "CHCHCCHCH", "formula": "C5H4", "face": "η₂-CuAl(001)", "about": "Part of a network of reactions for the thermal atomic layer deposition of CuAl on itself. The slab was cut from the crystal at rev-vdW-DF2's lattice (a = 12.064, b = 4.085, c = 6.914 Å), and is 11.3 Å thick, with its lowest 70% of atoms held and Al and Cu outermost. That cell is monoclinic, with β = 124.9°. In rev-vdW-DF2 it had the lowest surface energy of 43 endings of 6 low-index faces that aren't polar, each in its smallest cell, at chemical potentials midway between those of the film's equilibria with its two neighbouring solids. In rev-vdW-DF2's tests of this slab with Cl, CO and an adatom, a finer k-mesh than the energies' moved an energy of adsorption by up to 0.02 eV (1.6%), a wider cell (where the site was the same) by 0.01 eV (1.1%), and more held layers by 0.05 eV (3.6%), where the percentages are of those energies' mean size. The film is taken to be this form of the crystal, though it may grow in another, or be amorphous.", "method": "Plane-wave PAW DFT. rev-vdW-DF2 made the structures and vibrations, from starts that learned potentials proposed, and r²SCAN+rVV10, optB88-vdW and RPBE are single points on those structures. optB88-vdW is close kin to rev-vdW-DF2, so their agreement shows little, and RPBE has no dispersion, so it binds large fragments too weakly. A star marks what is adsorbed. Each fragment is alone in its cell on a clean face, where a film that grows is crowded and rough. Energies are electronic, with no zero-point energy unless they say so. The slab is Al60Cu55, with its lowest 80 atoms held, in a cell of 1.23 nm² by 27.5 Å, with a dipole correction. Its k-mesh is 2×2 shifted for structures and 3×3 shifted for energies, which are extrapolated from a Gaussian smearing of 0.2 eV. Each energy had a search for lower electronic states. rev-vdW-DF2's also tested for a magnet, and the other methods have spin only where it found one. Free molecules and solids were relaxed in rev-vdW-DF2 too, in cells and meshes of their own, and each method has one cutoff for them and the slab. Atoms count as bonded within 1.22 times the sum of their covalent radii plus 0.1 Å, and hollows of different stacking aren't told apart. Wavenumbers are with the slab held still, so by the reduced mass the stretch of a bond to one of its atoms is too low, by up to about half where that atom is much the lighter.", "search": "The learned potential PET-MAD relaxed 112 starts, which were made by docking it at random sites. It then tried 96 changes to the lowest. Another learned potential relaxed 144 more starts. DFT relaxed 3 of the proposed structures.", "known_errors": ["Against 9 binding energies of H, O and small molecules on Ru, Rh and Ir, derived from measurements, the mean absolute error was 0.33 eV (29% of the mean size) in rev-vdW-DF2, 0.49 (43%) in r²SCAN+rVV10, 0.33 (29%) in optB88-vdW and 0.29 (25%) in RPBE. In rev-vdW-DF2, all of them were too strong. RPBE's error is mostly that of NH₃ and two alkanes, which it binds too weakly or not at all. In rev-vdW-DF2, 7 differences between them of over 0.2 eV (0.61 on average) were 25% off, and 100% had the right sign. So rev-vdW-DF2 missed our pass mark (0.2 eV and 25%, with differences under 50% off and 85% right in sign). Trends between faces are barely tested. No measured case had a halogen, a precursor or a large ligand, or was on Mo or a compound.", "A random 75 early fragments were searched again, about three times as hard and from another seed. In rev-vdW-DF2 that found a state over 0.1 eV lower (3% of a mean formation energy) in 6 of them, by at most 0.8 eV. The larger ones among them had had about 50 to 65 starts on PET-MAD, where later ones have 112."], "first_starts_that_became_something_else_on_PET-MAD": {"cyclo[CCHCHCHCH]*": 8, "cyclo[C(CHCH)CHCH]*": 7, "cyclo[CCH(CH)CHCH]*": 1}, "formation_energy_eV": {"reaction": "5 CH4(g) → CHCHCCHCH* + 8 H2(g)", "rev-vdW-DF2": 5.68, "r²SCAN+rVV10": 6.46, "optB88-vdW": 5.49, "RPBE": 7.12, "range": "1.63 eV, 26% of their mean size (0.97 eV without RPBE)", "signs": "agree"}, "in_rev-vdW-DF2": {"bonded": "C to 2 Al; C to 1 Al and 1 Cu (×2)", "bonds_to_the_slab_Å": {"C1–Al(s)": [2.07, 2.17], "C5–Al(s)": [2.05], "C5–Cu(s)": [2.11], "C8–Al(s)": [2.0], "C8–Cu(s)": [2.24]}, "own_bonds_Å": {"C1–H2": 1.1, "C1–C3": 1.42, "C3–H4": 1.11, "C3–C5": 1.41, "C5–C6": 1.44, "C6–H7": 1.1, "C6–C8": 1.39, "C8–H9": 1.1}, "bader_charge_e": -2.5, "bader_charges_e": {"C1": -1.06, "H2": 0.01, "C3": -0.03, "H4": 0.02, "C5": -0.68, "C6": -0.04, "H7": 0.02, "C8": -0.76, "H9": 0.01}, "work_function_eV": {"clean": 4.09, "with_it": 3.89}, "d_band_centre_of_the_bonded_atoms_when_clean_eV": -3.45, "largest_move_of_a_slab_atom_Å": 0.62, "wavenumbers_cm-1": "156 172 189 254 263 312 379 390 469 549 638 760 793 904 940 983 1069 1164 1203 1217 1256 1388 1399 2919 2938 2961 3021", "poses_and_their_eV_above_it_on_the_structures_mesh": [["C to 2 Al; C to 1 Al and 1 Cu (×2)", 0.0], ["C to 1 Al and 1 Cu (×2); C to 2 Al", 0.13], ["C to 1 Al; C to 1 Al and 1 Cu (×2); C to 1 Cu", 0.61]], "structure_Å": "C1 0.00 0.00 1.62; H2 -0.16 0.80 2.36; C3 0.51 -1.20 2.20; H4 0.82 -1.16 3.27; C5 0.66 -2.45 1.58; C6 1.11 -3.61 2.30; H7 1.35 -3.47 3.37; C8 1.28 -4.87 1.73; H9 1.62 -5.66 2.40; Al(s) 1.34 0.91 0.19; Al(s) -1.47 -0.36 0.21; Cu(s) -0.60 -2.79 -0.08; Al(s) 1.82 -2.47 -0.10; Al(s) 0.25 -5.22 0.05; Cu(s) 2.76 -4.84 0.06"}, "run_times": ["a search for a fragment's poses with the learned potential PET-MAD (124 atoms): 1,756 s on 16 vCPUs (Intel Xeon).", "relaxations with a learned potential, and not DFT (124 atoms): 24 s on one shared H100.", "rev-vdW-DF2 relaxation of a slab, 4 runs (115 to 124 atoms): 88 to 303 s each on 16 vCPUs (AMD EPYC, Intel Xeon).", "rev-vdW-DF2 single point on a slab, with a search for lower electronic states, 3 runs (115 to 124 atoms): 61 to 804 s each on 16 vCPUs (Intel Xeon).", "r²SCAN+rVV10 single point on a slab, with a search for lower electronic states, 2 runs (115 to 124 atoms): 171 to 201 s each on 16 vCPUs (AMD EPYC).", "optB88-vdW single point on a slab, with a search for lower electronic states, 2 runs (115 to 124 atoms): 120 to 266 s each on 16 vCPUs (Intel Xeon).", "RPBE single point on a slab, with a search for lower electronic states, 2 runs (115 to 124 atoms): 43 to 111 s each on 16 vCPUs (AMD EPYC, Intel Xeon).", "rev-vdW-DF2 force constants of an adsorbate by finite differences in the DFT code, 2 runs (124 atoms): 1,167 to 1,868 s each on 16 vCPUs (Intel Xeon)."]}